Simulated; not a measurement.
{"formula": "Ba3BiRu2O9", "space_group": "C2/c", "property": "electric field gradients and quadrupole couplings", "method": {"name": "r²SCAN", "program": "dft", "known_error": "In our tests on 74 crystals, none a known magnet or with a U, 83 quadrupole couplings lay typically 10% from the measured ones, but small ones can be far off, and in four salts with nearly degenerate d orbitals Fe's Mössbauer splittings were mostly 1.6 to 3 times too large."}, "notes": ["The gradients are for atoms at rest. Vzz is the tensor's principal value of largest size. A coupling is the size of eQVzz/h, for the isotope's tabulated quadrupole moment Q (Stone, IAEA, INDC(NDS)-0833, 2021, and for Bi arXiv:2503.19488). A site's number counts its element's sites in the structure's order. The gradients are calculated with harder PAW data than usual, which can change the gradients at elements other than Bi by about a tenth.", "Spin–orbit coupling is left out, which can move the gradients at and beside Bi. In our tests it moved some heavy elements' by next to nothing, and Bi's in Bi₂Se₃ by over half.", "The gradients are those of the magnetic state, whose order, uneven filling of the orbitals or slight distortion can give a site a gradient or an asymmetry that the structure's symmetry forbids. Where it makes a site's atoms differ, the largest is given. An NQR line leaves out the hyperfine field of that order, which would split it.", "The remaining notes are on the crystal's structure and ground state.", "The ground state's band edges weren't searched for again with spin–orbit coupling, so its gap with that may be too wide. The ground state's two gaps alone don't show whether spin–orbit coupling has inverted the bands.", "The magnetic orders were compared without spin–orbit coupling, which is strong on Ru, and can change which is lowest.", "r²SCAN can choose the wrong magnetic order, or give one to a crystal that really has none."], "caution": "Some of these results are doubtful; see the notes after them.", "structure": {"cell": {"a": 5.962, "b": 10.307, "c": 14.76, "beta": 90.95}, "sites": [["Ba", "4e", 0, 0.002, 0.25], ["Ba", "8f", 0.0045, 0.334, 0.6016], ["Bi", "4a", 0, 0, 0], ["Ru", "8f", 0.0106, 0.3332, 0.1635], ["O", "4e", 0, 0.4891, 0.25], ["O", "8f", 0.0276, 0.1742, 0.0945], ["O", "8f", 0.2079, 0.4101, 0.4188], ["O", "8f", 0.2323, 0.2569, 0.2572], ["O", "8f", 0.2393, 0.0903, 0.8993]], "relaxed_in": "r²SCAN", "starting_structure": "a measured one from the Crystallography Open Database"}, "values": {"sites": {"Ba1": {"Vzz_1e21_V_per_m2": 7.17, "asymmetry": 0.82, "isotope": "137Ba", "quadrupole_coupling_size_MHz": 40.9, "highest_NQR_line_MHz": 22.6}, "Ba2": {"Vzz_1e21_V_per_m2": 2.54, "asymmetry": 0.65, "isotope": "137Ba", "quadrupole_coupling_size_MHz": 14.5, "highest_NQR_line_MHz": 7.75}, "Bi": {"Vzz_1e21_V_per_m2": 4.75, "asymmetry": 0.92, "Vzz_axis": "at 74° to its shortest bond (to O)", "isotope": "209Bi", "quadrupole_coupling_size_MHz": 48.5, "highest_NQR_line_MHz": 7.5}, "Ru": {"Vzz_1e21_V_per_m2": -9.73, "asymmetry": 0.12, "isotope": "101Ru", "quadrupole_coupling_size_MHz": 108, "highest_NQR_line_MHz": 32.4}, "O1": {"Vzz_1e21_V_per_m2": -5.45, "asymmetry": 0.02, "isotope": "17O", "quadrupole_coupling_size_MHz": 3.38, "highest_NQR_line_MHz": 1.01}, "O2": {"Vzz_1e21_V_per_m2": 8.15, "asymmetry": 0.24, "isotope": "17O", "quadrupole_coupling_size_MHz": 5.05, "highest_NQR_line_MHz": 1.5}, "O3": {"Vzz_1e21_V_per_m2": 8.14, "asymmetry": 0.26, "isotope": "17O", "quadrupole_coupling_size_MHz": 5.04, "highest_NQR_line_MHz": 1.49}, "O4": {"Vzz_1e21_V_per_m2": -5.46, "asymmetry": 0.07, "isotope": "17O", "quadrupole_coupling_size_MHz": 3.38, "highest_NQR_line_MHz": 1.01}, "O5": {"Vzz_1e21_V_per_m2": 7.94, "asymmetry": 0.28, "isotope": "17O", "quadrupole_coupling_size_MHz": 4.92, "highest_NQR_line_MHz": 1.45}}}, "ground_state": {"method": "r²SCAN", "program": "dft", "energy_above_hull_meV_per_atom": 6, "magnetic_order": "antiferromagnetic"}, "notes_on_the_results": {"notes": ["By Löwdin's projections, Bi's p orbital along the axis of Vzz holds 0.51 electrons, and the two across it 0.53 each on average. These counts move charge from anions to cations, so they compare only between sites with like neighbours, and to about 0.03 electron. In our tests an imbalance of under 0.2 electron followed the gradient poorly.", "Where the asymmetry is near 1, Vzz's sign and axis say little.", "The remaining notes are on the crystal's structure and ground state.", "Without a U, the gap in r²SCAN of a compound with moments on an open d shell can be several times too narrow."]}, "run_times": {"this_property": ["r²SCAN single point with electric field gradients (30 atoms, 96 k-points, spin-polarised, 800 eV cutoff): 2.2 min on 16 vCPUs (AMD EPYC).", "r²SCAN single point (30 atoms, 96 k-points, spin-polarised): 98 s on 16 vCPUs (AMD EPYC).", "Together these used 62 vCPU-minutes."]}}